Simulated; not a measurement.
{"formula": "CaYAgAu", "space_group": "F-43m", "property": "Bader charges", "method": {"name": "r²SCAN, with Bader's analysis of the density", "program": "our DFT code", "known_error": "In our tests on over 100 crystals, our DFT code's and VASP's mean charges of an element differed by 0.01 e in the median, and by about 0.3 e at most, in perchlorates, where our DFT code's match a calculation with all the electrons."}, "notes": ["A Bader charge is not an oxidation state: in a salt it's usually smaller, and in an alloy it also counts how the atoms share the space.", "Our own script averages the atoms' charges, and gives any maximum of the density on a bond between two like atoms of a non-metal or metalloid to those atoms.", "Electrons between the atoms, as in an electride, count as an atom's unless the density has a maximum there.", "The values leave out spin–orbit coupling."], "values": {"mean_charges_e": {"Ca": 1.35, "Y": 1.66, "Ag": -1.22, "Au": -1.79}, "mean_basin_volumes_Å3": {"Ca": 13.6, "Y": 16.9, "Ag": 29.2, "Au": 33.9}}, "structure": {"cell": {"a": 7.207}, "sites": [["Ca", "4a", 0, 0, 0], ["Y", "4b", 0.5, 0.5, 0.5], ["Ag", "4c", 0.25, 0.25, 0.25], ["Au", "4d", 0.75, 0.75, 0.75]], "relaxed_in": "r²SCAN", "starting_structure": "a calculated one from the Alexandria database"}, "ground_state": {"method": "r²SCAN", "program": "our DFT code", "energy_above_hull_meV_per_atom": 50, "magnetic_order": "none"}, "run_times": {"this_property": ["Our DFT code, r²SCAN single point with Bader charges (4 atoms, 13×13×13 k-mesh): 15 s on 4 vCPUs (AMD EPYC)."]}}